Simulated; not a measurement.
{"formula": "Cs2SrSnCl6", "space_group": "Fm-3m", "property": "electric field gradients and quadrupole couplings", "method": {"name": "r²SCAN+rVV10", "program": "dft", "known_error": "In our tests on 74 crystals, 83 quadrupole couplings of various elements lay typically 10% from the measured ones, and within 25% four times in five, though small ones can be far off."}, "notes": ["The gradients are for atoms at rest. Vzz is the tensor's principal value of largest size. A coupling is the size of eQVzz/h, for the isotope's tabulated quadrupole moment Q (Stone, IAEA, INDC(NDS)-0833, 2021).", "Spin–orbit coupling is left out, which can move the gradients at and beside Sn. In our tests it moved some heavy elements' by next to nothing, and Bi's in Bi₂Se₃ by over half.", "The remaining notes are on the crystal's structure and ground state.", "The gap of a halide in r²SCAN+rVV10 is typically 25 to 35% too narrow, by our tests.", "With spin–orbit coupling a gap in r²SCAN+rVV10 is usually too narrow, so it needn't be nearer the real one than the gap without."], "values": {"sites": {"Cs": {"Vzz_1e21_V_per_m2": 0.0}, "Sr": {"Vzz_1e21_V_per_m2": 0.0}, "Sn": {"Vzz_1e21_V_per_m2": 0.0}, "Cl": {"Vzz_1e21_V_per_m2": 4.81, "asymmetry": 0.0, "Vzz_axis": "along ⟨100⟩ (along its bonds to Sn and Sr)", "isotope": "35Cl", "quadrupole_coupling_size_MHz": 9.51, "highest_NQR_line_MHz": 4.75}}}, "structure": {"cell": {"a": 11.181}, "sites": [["Cs", "8c", 0.25, 0.25, 0.25], ["Sr", "4a", 0, 0, 0], ["Sn", "4b", 0.5, 0.5, 0.5], ["Cl", "24e", 0.2514, 0, 0]], "relaxed_in": "r²SCAN+rVV10", "starting_structure": "a calculated one from the Alexandria database"}, "ground_state": {"method": "r²SCAN+rVV10", "program": "dft", "energy_above_hull_meV_per_atom": 49, "magnetic_order": "none"}, "notes_on_the_results": {"notes": ["Among the atoms of Cl, Vzz lies along 3 different directions.", "By Löwdin's projections, Cl's p orbital along the axis of Vzz holds 1.75 electrons, and the two across it 1.87 each on average. These counts move charge from anions to cations, so they compare only between sites with like neighbours, and to about 0.03 electron. In our tests an imbalance of under 0.2 electron followed the gradient poorly."]}, "run_times": {"this_property": ["r²SCAN+rVV10 single point with electric field gradients (10 atoms, 5×5×5 k-mesh): 17 s on 4 vCPUs (Intel Xeon).", "r²SCAN+rVV10 single point (10 atoms, 5×5×5 k-mesh): 18 s on 4 vCPUs (Intel Xeon).", "Together these used 2.3 vCPU-minutes."]}}